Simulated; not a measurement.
{"formula": "RbLiZrS3", "space_group": "P2_1/m", "property": "electric field gradients and quadrupole couplings", "method": {"name": "r²SCAN", "program": "dft", "known_error": "In our tests on 74 crystals, 83 quadrupole couplings of various elements lay typically 10% from the measured ones, and within 25% four times in five, though small ones can be far off."}, "notes": ["The gradients are for atoms at rest. Vzz is the tensor's principal value of largest size. A coupling is the size of eQVzz/h, for the isotope's tabulated quadrupole moment Q (Stone, IAEA, INDC(NDS)-0833, 2021). A site's number counts its element's sites in the structure's order.", "The remaining notes are on the crystal's structure and ground state.", "The gap in r²SCAN is typically 20 to 30% too narrow, by our tests."], "caution": "Some of these results are doubtful; see the notes after them.", "values": {"sites": {"Rb": {"Vzz_1e21_V_per_m2": -3.7, "asymmetry": 0.83, "isotope": "87Rb", "quadrupole_coupling_size_MHz": 11.9, "highest_NQR_line_MHz": 6.62}, "Li": {"Vzz_1e21_V_per_m2": 0.022, "asymmetry": 0.74, "Vzz_axis": "at 30° to its shortest bond (to S)", "isotope": "7Li", "quadrupole_coupling_size_MHz": 0.021, "highest_NQR_line_MHz": 0.011}, "Zr": {"Vzz_1e21_V_per_m2": -3.57, "asymmetry": 0.67, "isotope": "91Zr", "quadrupole_coupling_size_MHz": 15.2, "highest_NQR_line_MHz": 4.25}, "S1": {"Vzz_1e21_V_per_m2": -1.62, "asymmetry": 0.87, "isotope": "33S", "quadrupole_coupling_size_MHz": 2.72, "highest_NQR_line_MHz": 1.52}, "S2": {"Vzz_1e21_V_per_m2": 1.44, "asymmetry": 0.66, "isotope": "33S", "quadrupole_coupling_size_MHz": 2.42, "highest_NQR_line_MHz": 1.29}, "S3": {"Vzz_1e21_V_per_m2": 1.25, "asymmetry": 0.65, "isotope": "33S", "quadrupole_coupling_size_MHz": 2.1, "highest_NQR_line_MHz": 1.12}}}, "structure": {"cell": {"a": 8.78, "b": 3.849, "c": 9.28, "beta": 110.45}, "sites": [["Rb", "2e", 0.2185, 0.25, 0.2573], ["Li", "2e", 0.076, 0.25, 0.6009], ["Zr", "2e", 0.6778, 0.25, 0.1565], ["S", "2e", 0.1376, 0.25, 0.8705], ["S", "2e", 0.5289, 0.25, 0.8523], ["S", "2e", 0.7889, 0.25, 0.441]], "relaxed_in": "r²SCAN", "starting_structure": "a calculated one from the Alexandria database"}, "ground_state": {"method": "r²SCAN", "program": "dft", "energy_above_hull_meV_per_atom": 2, "magnetic_order": "none"}, "notes_on_the_results": {"notes": ["Where the asymmetry is near 1, Vzz's sign and axis say little."]}, "run_times": {"this_property": ["r²SCAN single point with electric field gradients (12 atoms, 120 k-points): 7 s on 4 vCPUs (AMD EPYC)."]}}